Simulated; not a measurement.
{"formula": "PdPtCu2", "space_group": "R3m", "property": "plasma frequency and Fermi velocity", "method": {"name": "r²SCAN", "program": "The DFT code and BoltzTraP2 26.3.1", "known_error": "In our tests on 28 metals, its plasma frequencies missed the measured ones by 13% in the median and were mostly too high, most of all in the magnets Fe and FeSn, at 1.7 and 2.6 times the measured."}, "notes": ["BoltzTraP2 interpolated the bands from 420 irreducible k-points. The sums over the Fermi surface are at 300 K, without spin–orbit coupling. The plasma frequency is Drude's, unscreened. All electrons are taken to have one mean free path λ, which isn't calculated. Correlations that make electrons heavier are left out."], "caution": "The crystal's structure or ground state is in some doubt; see the notes after the results.", "values": {"plasma_frequency_eV": 6.61, "rms_fermi_velocity_1e5_m_per_s": 7.37, "resistivity_times_mean_free_path_1e-16_ohm_m2": 8.62, "lowest_plasma_frequency_eV": 4.9, "highest_plasma_frequency_eV": 7.31, "resistivity_times_mean_free_path_along_best_axis_1e-16_ohm_m2": 7.01, "resistivity_times_mean_free_path_along_worst_axis_1e-16_ohm_m2": 15.8}, "structure": {"cell": {"a": 2.707, "c": 25.546}, "sites": [["Pd", "3a", 0, 0, 0], ["Pt", "3a", 0, 0, 0.167], ["Cu", "3a", 0, 0, 0.416], ["Cu", "3a", 0, 0, 0.5844]], "relaxed_in": "r²SCAN", "starting_structure": "a calculated one from the Alexandria database"}, "ground_state": {"method": "r²SCAN", "program": "dft", "energy_above_hull_meV_per_atom": 31, "magnetic_order": "none"}, "notes_on_the_results": {"notes": ["The plasma frequency is 7.31 eV in the ab plane and 4.90 along c, with a root mean square of 6.61. On their own k-mesh, these sums have 0.42 states per eV and atom at the Fermi level.", "The resistivity times λ is 7.01 × 10⁻¹⁶ Ω m² in the ab plane and 15.8 along c, with a harmonic mean of 8.62.", "The remaining notes are on the crystal's structure and ground state.", "Another structure of this formula, one from Alexandria in space group Cmmm, lies 20 meV per atom below the crystal."]}, "run_times": {"this_property": ["r²SCAN single point with band energies, 3 runs (4 atoms, 1,024 k-points): from 20 s (bands at 160 k-points) to 34 s (bands at 320 k-points) on 4 vCPUs (Intel Xeon), summing to 86 s.", "BoltzTraP2, band interpolation and Boltzmann transport, 2 runs (4 atoms, 7 bands): 13 s (160 irreducible k-points) and 13 s (420 irreducible k-points) on 4 vCPUs (AMD EPYC).", "Together these used 7.5 vCPU-minutes."]}}